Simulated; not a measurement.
{"formula": "Zn2VO(PO4)2", "space_group": "I4cm", "property": "dielectric response", "method": {"name": "r²SCAN+U (U = 1 eV on V) finite displacements for the vibrations and the Born charges, by forces and Berry phases, and HSE06 perturbation theory for the electronic permittivity, at 0 K, in its magnetic order", "program": "dft", "known_error": "In our tests of this method on magnetic insulators in which HSE06 gave a value, most of them with a U, the electronic permittivity was typically 5% from the measured one (12 crystals, whose mean errors reached 10%), and the static one typically 7% (15, many measured at room temperature, whose mean errors reached 21%)."}, "notes": ["Perturbation theory here doesn't take r²SCAN with spin, so the electronic permittivity is HSE06's, on the same structure.", "The indices and the reflectance, at normal incidence, hold well below the gap and above the vibrations, and the polarisability is by Clausius and Mossotti's relation. A single permittivity is a mean over directions, and the single index and the reflectance follow from the mean electronic permittivity. The principal indices are listed lowest first, and the birefringence is their spread.", "Tensors have x along a and y in the plane of a and b, and a Born tensor is that of the atom at its site's listed position, with a row for each direction of the field. An element's sites are numbered in the structure's order.", "The listed frequencies are harmonic, at Γ and transverse, with each degenerate set given once. Stability away from Γ wasn't calculated.", "The static permittivity is for a cell that keeps its shape, so it leaves out any part from a piezoelectric strain.", "The remaining notes are on the crystal's structure and ground state.", "r²SCAN+U can choose the wrong magnetic order, or give one to a crystal that really has none.", "A U can give moments to a compound with one d electron that really has none, as it does the metal SrVO₃, and VO₂, whose ions really pair."], "values": {"static_permittivity": 7.07, "electronic_permittivity": 2.74, "ionic_permittivity": 4.33, "refractive_index": 1.66, "principal_refractive_indices": [1.633, 1.667, 1.667], "birefringence": 0.034, "reflectance_below_the_gap": 0.061, "electronic_polarisability_Å3_per_formula_unit": 15.8, "static_permittivity_tensor": [[8.35, 0, 0], [0, 8.35, 0], [0, 0, 4.52]], "electronic_permittivity_tensor": [[2.78, 0, 0], [0, 2.78, 0], [0, 0, 2.67]], "born_charges_e": [{"site": "Zn", "mean": 2.3, "tensor": [[2.31, 0.14, 0.04], [0.14, 2.31, 0.04], [-0.08, -0.08, 2.28]]}, {"site": "V", "mean": 3.4, "tensor": [[3.63, -0.21, 0], [0.21, 3.63, 0], [0, 0, 2.96]]}, {"site": "P", "mean": 3.62, "tensor": [[3.76, -0.07, 0.17], [-0.07, 3.76, 0.17], [-0.09, -0.09, 3.33]]}, {"site": "O1", "mean": -1.11, "tensor": [[-0.64, -0.01, 0], [0.01, -0.64, 0], [0, 0, -2.07]]}, {"site": "O2", "mean": -1.74, "tensor": [[-1.89, -0.3, -0.56], [-0.3, -1.89, -0.56], [-0.43, -0.43, -1.45]]}, {"site": "O3", "mean": -1.59, "tensor": [[-1.1, -0.06, 0.28], [-0.06, -1.1, 0.28], [0.39, 0.39, -2.56]]}, {"site": "O4", "mean": -1.87, "tensor": [[-2.68, -0.66, -0.04], [-0.7, -1.9, 0.31], [-0.1, 0.29, -1.02]]}], "infrared_active_frequencies_cm-1": [55, 92, 131, 132, 156, 158, 182, 196, 210, 250, 257, 278, 284, 290, 307, 344, 414, 437, 450, 463, 557, 557, 586, 655, 672, 935, 967, 976, 995, 1020, 1052, 1219, 1239], "permittivity_that_each_adds": [1.25, 0.02, 0.43, 0.01, 0.0, 0.03, 0.01, 0.06, 0.05, 0.13, 0.28, 0.14, 0.22, 0.04, 0.1, 0.07, 0.67, 0.0, 0.01, 0.02, 0.04, 0.02, 0.1, 0.02, 0.04, 0.34, 0.0, 0.0, 0.08, 0.05, 0.02, 0.09, 0.01], "other_optical_frequencies_cm-1": [47, 101, 107, 124, 125, 125, 133, 237, 256, 258, 285, 329, 331, 351, 416, 456, 486, 556, 557, 578, 667, 931, 972, 983, 1061, 1080, 1244], "highest_polar_longitudinal_frequency_cm-1": 1292}, "structure": {"cell": {"a": 8.91, "c": 9.07}, "sites": [["Zn", "8c", 0.1182, 0.6182, 0], ["V", "4a", 0, 0, 0.164], ["P", "8c", 0.1937, 0.6937, 0.6448], ["O", "4a", 0, 0, 0.3382], ["O", "8c", 0.105, 0.605, 0.5275], ["O", "8c", 0.1493, 0.6493, 0.797], ["O", "16d", 0.1354, 0.173, 0.6121]], "relaxed_in": "r²SCAN+U (U = 1 eV on V)", "starting_structure": "a measured one from the Crystallography Open Database"}, "ground_state": {"method": "r²SCAN+U", "program": "dft", "energy_above_hull_meV_per_atom": 5, "magnetic_order": "antiferromagnetic"}, "notes_on_the_results": {"notes": ["Of the 4.33 that the ions add to the mean permittivity, 1.25 comes from the vibration at 55 cm⁻¹ (kinetic energy 79% O and 18% Zn), 0.67 from that at 414 cm⁻¹ (54% V and 39% O) and 0.43 from that at 131 cm⁻¹ (55% O, 24% Zn and 13% P). The polar vibrations' mean frequency, weighted by what each adds and taken over inverse squares, is 97 cm⁻¹.", "The lowest optical vibration's kinetic energy is 51% O and 48% V, and the highest one's 67% O and 33% P.", "For comparison, the crystal was relaxed again and calculated wholly in PBEsol, with a U of 2.4 eV on V. Its volume there is 0.4% larger. That gives a mean electronic permittivity of 3.06 and a static one of 7.62, with the lowest vibration at 35 cm⁻¹. That relaxation, and any run in PBEsol with phonons or Berry phases, count in this record's times, but not in its values."]}, "run_times": {"this_property": ["r²SCAN+U finite-difference Γ-point phonons with their ground state (28 atoms, 3×3×3 k-mesh, spin-polarised): 19 min on 16 vCPUs (AMD EPYC).", "r²SCAN+U single point with Berry-phase polarisation, 5 runs (28 atoms, 3×3×3 k-mesh, spin-polarised): 2.3 to 2.4 min each on 4 vCPUs (AMD EPYC), summing to 12 min.", "r²SCAN+U single point with Berry-phase polarisation, 24 runs (28 atoms, 3×3×3 k-mesh, spin-polarised): 73 s to 1.8 min each on 16 vCPUs (AMD EPYC), summing to 35 min.", "HSE06 single point (28 atoms, 2×2×2 k-mesh, spin-polarised): 2.0 min on 16 vCPUs (AMD EPYC).", "HSE06 DFPT permittivity and Born charges with their ground state (28 atoms, 2×2×2 k-mesh, spin-polarised): 7.9 min on 32 vCPUs (AMD EPYC).", "PBEsol+U single point, 2 runs (28 atoms, 3×3×3 k-mesh, spin-polarised): 20 to 22 s each on 4 vCPUs (AMD EPYC).", "PBEsol+U single point (28 atoms, 5×5×5 k-mesh, spin-polarised): 23 s on 16 vCPUs (AMD EPYC).", "PBEsol+U search for the lowest filling of the orbitals (28 atoms, 2×2×2 k-mesh, spin-polarised, light settings): 8 s on 4 vCPUs (AMD EPYC).", "PBEsol+U relaxation (28 atoms, 3×3×3 k-mesh, spin-polarised, 5 steps): 13 s on 16 vCPUs (AMD EPYC).", "PBEsol+U single point with band energies, 2 runs (28 atoms, 5×5×5 k-mesh, spin-polarised): 33 s (bands at 46 k-points) and 39 s (bands at 43 k-points) on 16 vCPUs (AMD EPYC).", "PBEsol+U DFPT Γ-point phonons, permittivity and Born charges with their ground state (28 atoms, 3×3×3 k-mesh, spin-polarised): 19 min on 16 vCPUs (AMD EPYC).", "Together these used 26 vCPU-hours."]}}